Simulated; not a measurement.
{"formula": "Y3Sc3ReTe2", "space_group": "P-62m", "property": "optical response and colour of a metal", "method": {"name": "r²SCAN", "program": "dft", "known_error": "In our tests on 21 metals, its reflectance near 633 nm missed the measured one by 4 percentage points in the median, but by 19 to 28 in copper, TiN and AuAl₂, and in an earlier test by 38 in VN."}, "notes": ["The spectrum is that of independent particles, without local fields or spin–orbit coupling. The free electrons' damping isn't calculated, but taken as 0.1 eV. The transitions between bands are smeared by 0.1 eV, and their lifetimes, which would smooth peaks and dips, are left out.", "A reflectance is a flat surface's at normal incidence, and the colour is that of its mirror reflection in daylight. They and ε are means over polarisations. The film is free-standing and has that mean ε, and the sunlight is AM1.5G. The sphere is far smaller than the wavelength, and a value for a range is a mean over photon energy.", "The lowest plasmon is taken as the first energy at which ε₁ rises through zero with an ε₂ under 2, or under 5 if that zero is sharp. The strongest peak of energy loss can lie far higher. Over 8 eV ε₁ often grazes zero, so the plasmon can be many eV wide, and another zero could have counted. Its energy hasn't been tested against measurement."], "values": {"unscreened_plasma_energy_of_free_electrons_eV": 1.76, "least_unscreened_plasma_energy_over_polarisations_eV": 1.64, "polarisation_of_plasmon_and_onset": "along c", "lowest_plasmon_eV": 15.06, "interband_onset_eV": null, "reflectance_percent": {"450 nm": 42, "550 nm": 49, "633 nm": 52, "650 nm": 53}, "permittivity_at_633_nm": {"ε1": 1.5, "ε2": 18}, "interband_ε2": {"0.5 eV": 55, "0.75 eV": 29, "1 eV": 29, "1.25 eV": 26, "1.5 eV": 17, "2 eV": 18, "3 eV": 11, "5 eV": 9.3}, "colour_CIELAB": {"L*": 76, "a*": 0, "b*": 7, "C*": 7}, "sunlight_absorbed_by_an_opaque_piece_percent": 49, "daylight_through_a_10_nm_film_percent": 28, "width_of_hyperbolic_range_eV": 0.0, "absorption_of_a_small_sphere_in_water_um2_per_um3": {"400 to 700 nm": 18, "700 to 1350 nm": 5.6}, "mean_interband_ε2_from_800_to_2500_nm": 29}, "structure": {"cell": {"a": 7.926, "c": 4.118}, "sites": [["Y", "3f", 0.3911, 0, 0], ["Sc", "3g", 0.7741, 0, 0.5], ["Re", "1a", 0, 0, 0], ["Te", "2d", "1/3", "2/3", 0.5]], "relaxed_in": "r²SCAN", "starting_structure": "a calculated one from the Open Quantum Materials Database"}, "ground_state": {"method": "r²SCAN", "program": "dft", "energy_above_hull_meV_per_atom": 0, "magnetic_order": "none"}, "notes_on_the_results": {"notes": ["The free electrons' plasma energy is 1.76 eV (1.6 across c and 2.0 along c). The plasmon is given for light polarised along c, where the crystal conducts best. That polarisation's ε₁ first rises through zero at 0.20 eV, but with an ε₂ of 128 that is too damped to count as a plasmon. The lowest zero that is sharp, or has little loss, is the plasmon at 15.06 eV.", "Up to 8 eV, the mean ε₂ of the transitions between bands has a local peak of 9.8 at 4.7 eV. For light polarised along c, the ε₂ of the transitions between bands is already over 1 at 0.3 eV, the lowest energy that is looked at, so no onset is given. A clear window, in which it stays under 1 just above the plasmon, is looked for only where the plasmon lies under 5 eV.", "At 633 nm, by axis, ε is 4.5 + 20i across c and −4.4 + 16i along c. Depending on the polarisation, it reflects 50% across c and 56% along c, a contrast of 6 points.", "Between 0.5 and 5 eV, a small sphere of it in water absorbs with its most prominent peak at 3.52 eV, where its cross-section for each volume is 41 μm² per μm³ and ε is −0.44 + 8.0i for the polarisation that absorbs most. By 5 eV that cross-section has risen further, to 49. The sphere's plasmon needs ε₁ near −3.5 and a small ε₂.", "From 2.28 eV to 2.77 eV, ε₁ is negative for one polarisation and positive for another, and that is the widest of several such stretches. But to count as hyperbolic it has to be larger in size than ε₂ in both, and no such range is 0.05 eV wide. Within that stretch it comes nearest at 2.52 eV, where ε is −2.7 + 14i across c and 2.5 + 9.5i along c."]}, "run_times": {"this_property": ["r²SCAN single point with independent-particle optics (9 atoms, 396 k-points, 156 bands, k·p interpolation between the k-points): 2.6 min on 4 vCPUs (Intel Xeon)."]}}